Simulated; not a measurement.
{"formula": "RuAsTe", "space_group": "P2_1/c", "property": "Seebeck coefficient against doping and temperature", "of": {"carriers": "electrons"}, "method": {"name": "Boltzmann equation at a constant relaxation time, on r²SCAN's bands with spin–orbit coupling", "program": "The DFT code and BoltzTraP2 26.3.1"}, "notes": ["BoltzTraP2 interpolated the bands from 395 k-points that symmetry leaves distinct, and misses further points near the edges by about 3 meV.", "Each mass is that of one parabolic band with as many electrons and the same conductivity or Seebeck coefficient. Those are of the electrons alone, and count the undoped crystal's own among them.", "The values without an axis are for grains of all orientations side by side. In so low a symmetry the axes are the conductivity's principal ones, which are found anew at each doping and temperature.", "While one sign of carrier conducts, the coefficient depends on how the relaxation time changes with energy, and not on its length. The second set of values has scattering in proportion to the density of states, which in doped crystals missed measurements by more, nearly always falling short, and sometimes had the wrong sign.", "The highest power factor is sought among the dopings of 10¹⁷ to 10²¹ per cm³ that give the coefficient the carriers' own sign, and leave the Fermi level within 0.5 eV of the gap.", "Doping only moves the Fermi level in the static crystal's bands, which is crude at 10²¹ per cm³. Phonon drag and polarons are left out, and whether the crystal can be so doped or so heated isn't calculated."], "caution": "Some of these results are doubtful; see the notes after them.", "structure": {"cell": {"a": 6.396, "b": 6.327, "c": 6.439, "beta": 113.39}, "sites": [["Ru", "4e", 0.215, 0.009, 0.2056], ["As", "4e", 0.1462, 0.1436, 0.8309], ["Te", "4e", 0.344, 0.6247, 0.134]], "relaxed_in": "r²SCAN", "starting_structure": "a calculated one from the Materials Project"}, "values": {"net_doping_per_cm3": [1e+18, 1e+19, 1e+20, 1e+21], "seebeck_coefficient_microvolt_per_K": {"300 K": [-538, -346, -183, -63], "600 K": [-666, -468, -278, -114], "900 K": [-571, -528, -334, -154]}, "seebeck_coefficient_with_scattering_by_density_of_states_microvolt_per_K": {"300 K": [-426, -237, -100, -13], "600 K": [-561, -365, -185, -40], "900 K": [-536, -435, -244, -75]}, "seebeck_coefficient_by_axis_microvolt_per_K": {"best conducting": {"300 K": [-549, -356, -189, -60], "600 K": [-668, -471, -278, -110], "900 K": [-577, -525, -331, -148]}, "second": {"300 K": [-523, -331, -171, -56], "600 K": [-649, -451, -262, -105], "900 K": [-564, -513, -320, -145]}, "third": {"300 K": [-547, -354, -195, -80], "600 K": [-695, -498, -307, -137], "900 K": [-570, -559, -366, -181]}}, "conductivity_over_relaxation_time_1e18_per_ohm_m_s": {"300 K": [0.035, 0.35, 3.4, 34], "600 K": [0.033, 0.33, 3.2, 28], "900 K": [0.036, 0.27, 2.6, 22]}, "conductivity_over_relaxation_time_by_axis_1e18_per_ohm_m_s": {"best conducting": {"300 K": [0.045, 0.45, 4.7, 48], "600 K": [0.045, 0.45, 4.5, 39], "900 K": [0.05, 0.37, 3.6, 31]}, "second": {"300 K": [0.044, 0.43, 4.0, 33], "600 K": [0.036, 0.36, 3.5, 27], "900 K": [0.037, 0.27, 2.7, 21]}, "third": {"300 K": [0.015, 0.15, 1.6, 21], "600 K": [0.017, 0.17, 1.7, 18], "900 K": [0.022, 0.16, 1.6, 15]}}, "undoped_seebeck_coefficient_microvolt_per_K": {"600 K": -281, "900 K": -250}, "undoped_seebeck_coefficient_with_scattering_by_density_of_states_microvolt_per_K": {"600 K": -357, "900 K": -351}, "undoped_seebeck_coefficient_by_axis_microvolt_per_K": {"best conducting": {"600 K": -325, "900 K": -272}, "second": {"600 K": -296, "900 K": -247}, "third": {"600 K": -153, "900 K": -207}}, "undoped_conductivity_over_relaxation_time_1e18_per_ohm_m_s": {"600 K": 0.00034, "900 K": 0.022}, "undoped_conductivity_over_relaxation_time_by_axis_1e18_per_ohm_m_s": {"best conducting": {"600 K": 0.00046, "900 K": 0.029}, "second": {"600 K": 0.00036, "900 K": 0.022}, "third": {"600 K": 0.0002, "900 K": 0.014}}, "undoped_carriers_of_each_sign_per_cm3": {"600 K": 6600000000000000.0, "900 K": 5.4e+17}, "fermi_level_above_the_conduction_band_bottom_eV": {"300 K": [-0.08, -0.02, 0.05, 0.21], "600 K": [-0.24, -0.12, 0.0, 0.18], "900 K": [-0.43, -0.26, -0.08, 0.13]}, "conductivity_mass_in_electron_masses": {"300 K": [0.81, 0.82, 0.82, 0.84], "600 K": [0.86, 0.86, 0.87, 1.0], "900 K": [1.0, 1.0, 1.1, 1.3]}, "seebeck_mass_in_electron_masses": {"300 K": [1.4, 1.5, 1.8, 2.1], "600 K": [1.9, 1.9, 2.0, 2.1], "900 K": [2.1, 2.1, 2.1, 2.1]}, "highest_power_factor_over_relaxation_time_1e10_W_per_m_K2_s": {"300 K": 15, "600 K": 39, "900 K": 54}, "doping_at_that_power_factor_per_cm3": {"300 K": 4e+20, "600 K": 6e+20, "900 K": 8e+20}, "seebeck_coefficient_at_that_power_factor_microvolt_per_K": {"300 K": -100, "600 K": -148, "900 K": -168}, "gap_of_these_bands_eV": 1.04}, "ground_state": {"method": "r²SCAN", "program": "dft", "energy_above_hull_meV_per_atom": 0, "magnetic_order": "none"}, "notes_on_the_results": {"notes": ["The undoped crystal's own electrons and holes change the coefficient by 10 μV/K or more up to 10¹⁸ per cm³ at 900 K, and the second set's often at heavier doping and lower temperature too. Those values hang on the gap, and on giving electrons and holes the same relaxation time. r²SCAN usually makes a gap too narrow. HSE06 gives these bands a gap of 1.60 eV.", "The bands have a gap of 1.04 eV, against a gap of 1.08 eV without spin–orbit coupling.", "Within 0.3 eV of their bottom, the conduction bands have minima at the zone-boundary point k = (0.5, 0.5, −0.5) (one valley), at the zone-boundary point k = (0.5, 0.5, −0.5) (one valley, 0.07 eV higher) and at Γ (one valley, 0.26 eV higher). Here k is in the reciprocal axes of the conventional cell. Valleys with a barrier of under 15 meV between them count as one.", "The undoped values hang on the gap, and the coefficient above all on the assumption that electrons and holes have the same relaxation time. At 600 K they hold only for a perfect crystal, since a real one's defects can outnumber so few carriers. At 300 K the gap is too wide for the sums to give them.", "The remaining notes are on the crystal's structure and ground state.", "Without spin–orbit coupling, a narrow gap in r²SCAN of a compound of Sb, Te, Hg or Tl can be too wide as well as too narrow."], "on_the_method": {"known_error": "In our only tests with gaps over 1 eV in r²SCAN, on three oxides and TiCoSb, whose gaps reach 2.2 eV, it fell short of all 14 measured coefficients, typically by a third."}}, "run_times": {"this_property": ["r²SCAN+SOC single point with band energies, 4 runs (12 atoms, 40 k-points): from 35 s (bands at 60 k-points) to 64 s (bands at 137 k-points) on 16 vCPUs (AMD EPYC), summing to 3.3 min.", "BoltzTraP2, band interpolation and Boltzmann transport (12 atoms, 14 bands, 395 irreducible k-points): 8 s on 4 vCPUs (Intel Xeon).", "BoltzTraP2, band interpolation and search for valleys (12 atoms, 14 bands, 395 irreducible k-points): 4 s on 4 vCPUs (Intel Xeon).", "Together these used 54 vCPU-minutes."]}}